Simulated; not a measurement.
{"step": "CH3NCCH2* → CH2CNCH2* + H*", "face": "η₂-CuAl(001)", "about": "Part of a network of reactions for the thermal atomic layer deposition of CuAl on itself. The slab was cut from the crystal at rev-vdW-DF2's lattice (a = 12.064, b = 4.085, c = 6.914 Å), and is 11.3 Å thick, with its lowest 70% of atoms held and Al and Cu outermost. That cell is monoclinic, with β = 124.9°. In rev-vdW-DF2 it had the lowest surface energy of 43 endings of 6 low-index faces that aren't polar, each in its smallest cell, at chemical potentials midway between those of the film's equilibria with its two neighbouring solids. In rev-vdW-DF2's tests of this slab with Cl, CO and an adatom, a finer k-mesh than the energies' moved an energy of adsorption by up to 0.02 eV (1.6%), a wider cell (where the site was the same) by 0.01 eV (1.1%), and more held layers by 0.05 eV (3.6%), where the percentages are of those energies' mean size. The film is taken to be this form of the crystal, though it may grow in another, or be amorphous.", "method": "Plane-wave PAW DFT in our DFT code. rev-vdW-DF2 made the structures and vibrations, from starts that learned potentials proposed, and r²SCAN+rVV10, optB88-vdW and RPBE are single points on those structures. optB88-vdW is close kin to rev-vdW-DF2, so their agreement shows little, and RPBE has no dispersion, so it binds large fragments too weakly. A star marks what is adsorbed. Each fragment is alone in its cell on a clean face, where a film that grows is crowded and rough. Energies are electronic, with no zero-point energy unless they say so. The slab is Al60Cu55, with its lowest 80 atoms held, in a cell of 1.23 nm² by 27.5 Å, with a dipole correction. Its k-mesh is 2×2 shifted for structures and 3×3 shifted for energies, which are extrapolated from a Gaussian smearing of 0.2 eV. Each energy had a search for lower electronic states. rev-vdW-DF2's also tested for a magnet, and the other methods have spin only where it found one. Wavenumbers are with the slab held still, so by the reduced mass the stretch of a bond to one of its atoms is too low, by up to about half where that atom is much the lighter. Reactants and products are each at their lowest found, and apart, from runs that aren't among those timed here. Free molecules and solids were relaxed in rev-vdW-DF2 too, in cells and meshes of their own, and each method has one cutoff for them and the slab. Atoms count as bonded within 1.22 times the sum of their covalent radii plus 0.1 Å, and hollows of different stacking aren't told apart.", "search": "The learned potential PET-MAD began 18 scans and 40 guesses with the bonds half made, and refined the lowest, which it also tried at 24 other places. Another learned potential climbed from 32 copies of the lowest tops. DFT tried 2 of the lowest paths, and a lower one may exist. Moves between sites and conformers are taken to be faster than the step. One calculator jumped between all these structures, which is the likely cause of any warning on its trajectory's energy.", "known_errors": ["Against 15 barriers of small molecules on Ru, Rh, Ir and NiAl, derived from measurements (three are those of functionals that match molecular beams, one of them RPBE), the mean absolute error was 0.41 eV (46% of the mean size) in rev-vdW-DF2, 0.50 (55%) in r²SCAN+rVV10, 0.35 (39%) in optB88-vdW and 0.16 (18%) in RPBE. On average rev-vdW-DF2 put the 7 from the gas 0.56 eV (77%) too low, the 5 splittings on the surface 0.29 eV (31%) too low and the 3 recombinations 0.28 eV (22%) too high. In rev-vdW-DF2, 29 differences between them of over 0.2 eV (0.87 on average) were 58% off, and 86% had the right sign. So rev-vdW-DF2 missed our pass mark (0.2 eV and 25%, with differences under 50% off and 85% right in sign). RPBE met it. Trends between faces are barely tested. No measured case had a halogen, a precursor or a large ligand, or was on Mo or a silicide.", "A random 162 steps were searched again on PET-MAD alone, about three times as hard and from another seed. In rev-vdW-DF2 its top was over 0.1 eV lower (about 14% of a typical barrier) in 24, and that much higher in 11. Only 10 of the lower ones were converged saddles that lead to the products, and those were at most 0.5 eV lower.", "As a test of the program alone, VASP made r²SCAN+rVV10 single points on the same structures for 1099 steps of smaller fragments without spin. Its barriers differed from our DFT code's by a mean 0.004 eV (0.6% of their mean size), and by at most 0.03."], "outcome": "The top is a saddle that was converged on DFT's forces, with a negative curvature along its mode. DFT relaxations from its two sides gave the structures before and after it. Those could stop at 0.05 eV/Å, so either may be a shelf and no true minimum.", "top_above_the_reactants_eV": {"rev-vdW-DF2": 1.51, "r²SCAN+rVV10": 1.61, "optB88-vdW": 1.55, "RPBE": 1.66, "range": "0.15 eV, 9% of their mean size (0.10 eV without RPBE)"}, "top_above_the_free_molecule_eV": {"rev-vdW-DF2": -1.27, "r²SCAN+rVV10": -1.27, "optB88-vdW": -1.36, "RPBE": -0.15, "range": "1.21 eV, 120% of their mean size (0.09 eV without RPBE)", "signs": "agree"}, "reaction_energy_eV": {"rev-vdW-DF2": 0.58, "r²SCAN+rVV10": 0.6, "optB88-vdW": 0.55, "RPBE": 0.73, "range": "0.18 eV, 29% of their mean size (0.05 eV without RPBE)", "signs": "agree"}, "rates": {"about": "By transition-state theory, at kT/h over the highest in free energy of the top and the two sides, with no tunnelling, diffusion or count of equivalent paths. Where two fragments meet, a constant is per site, and is to be multiplied by both coverages. The adsorbate's atoms vibrate harmonically on a rigid slab, with imaginary modes and those under 50 cm⁻¹ raised to that, which understates the entropy of what is loosely bound.", "°C": [200, 300, 400], "forward": {"rev-vdW-DF2_zero_point_change_to_the_top_eV": -0.18, "rev-vdW-DF2_prefactor_over_the_top_at_300_°C_per_s": "4.0e+12", "log10_rate_constant_per_s": {"rev-vdW-DF2": [-1.6, 0.9, 2.7], "r²SCAN+rVV10": [-2.6, 0.1, 2.0], "optB88-vdW": [-2.0, 0.6, 2.4], "RPBE": [-3.2, -0.4, 1.6], "range": [1.6, 1.3, 1.1], "range_without_RPBE": [1.0, 0.8, 0.7]}}, "backward": {"rev-vdW-DF2_zero_point_change_to_the_top_eV": -0.04, "rev-vdW-DF2_prefactor_over_the_top_at_300_°C_per_s": "1.2e+13", "log10_rate_constant_per_s": {"rev-vdW-DF2": [3.5, 5.2, 6.4], "r²SCAN+rVV10": [2.7, 4.5, 5.9], "optB88-vdW": [2.8, 4.6, 5.9], "RPBE": [3.5, 5.2, 6.4], "range": [0.8, 0.7, 0.5], "range_without_RPBE": [0.8, 0.7, 0.5]}}, "from_the_gas": {"about": "Of an ideal gas that is trapped at every collision, and then either leaves or takes this step, on 15 sites a nm².", "collisions_per_site_and_s_at_10_Pa": [11000.0, 9900.0, 9100.0], "log10_chance_per_collision": {"rev-vdW-DF2": [0.0, 0.0, 0.0], "r²SCAN+rVV10": [0.0, 0.0, 0.0], "optB88-vdW": [0.0, 0.0, 0.0], "RPBE": [-3.8, -4.2, -4.4], "range": [3.8, 4.2, 4.4], "range_without_RPBE": [0.0, 0.0, 0.0]}}}, "in_rev-vdW-DF2": {"apart": {"CH3NCCH2*": "C to 1 Al (×2); N to 1 Al", "CH2CNCH2*": "C to 1 Al (×2); C to 1 Al and 1 Cu; N to 1 Al", "H*": "H to 1 Al"}, "along_the_path": {"before": {"eV_against_the_top_on_the_structures_mesh": -1.54, "parting_C6–H9_Å": 1.11, "bonded": "C to 1 Al (×2); N to 1 Al"}, "top": {"eV_against_the_top_on_the_structures_mesh": 0.0, "parting_C6–H9_Å": 2.09, "bonded": "C to 1 Al (×2); N to 1 Al; H to 1 Cu"}, "after": {"eV_against_the_top_on_the_structures_mesh": -0.06, "parting_C6–H9_Å": 2.93, "bonded": "C to 1 Al (×2); N to 1 Al; H to 1 Al and 1 Cu"}}, "at_the_top": {"bonds_to_the_slab_Å": {"C1–Al(s)": [2.14], "C4–Al(s)": [2.01], "N5–Al(s)": [2.0], "H9–Cu(s)": [1.59]}, "own_bonds_Å": {"C1–H2": 1.1, "C1–H3": 1.1, "C1–C4": 1.44, "C4–N5": 1.38, "N5–C6": 1.34, "C6–H7": 1.09, "C6–H8": 1.09}, "bader_charge_e": -1.91, "bader_charges_e": {"C1": -0.51, "H2": 0.01, "H3": 0.01, "C4": -0.21, "N5": -1.4, "C6": 0.44, "H7": 0.05, "H8": 0.04, "H9": -0.33}, "work_function_eV": {"clean": 4.09, "with_it": 3.96}, "d_band_centre_of_the_bonded_atoms_when_clean_eV": -3.45, "largest_move_of_a_slab_atom_Å": 0.45, "wavenumbers_cm-1": "372i 146 183 244 266 295 376 439 496 617 638 686 711 797 837 938 1118 1147 1208 1283 1411 1442 1475 2985 3041 3047 3142", "structure_Å": "C1 0.00 0.00 2.10; H2 -0.40 -0.47 3.01; H3 -0.20 1.08 2.08; C4 1.29 -0.38 1.57; N5 1.79 -1.65 1.83; C6 1.17 -2.48 2.67; H7 0.46 -2.12 3.42; H8 1.55 -3.50 2.76; H9 -0.45 -2.50 1.35; Al(s) -1.06 -0.77 0.41; Al(s) 2.10 0.75 0.12; Al(s) 2.35 -2.64 0.18; Cu(s) -0.22 -3.07 -0.12"}}, "notes": ["No barrier was sought between the gas and its adsorbed state."], "run_times": ["a search for a fragment's poses with the learned potential PET-MAD (124 atoms): 688 s on 16 vCPUs (AMD EPYC).", "a search for a step's saddles with the learned potential PET-MAD (124 atoms): 1,909 s on 16 vCPUs (Intel Xeon).", "rev-vdW-DF2 search for a saddle and its ends in our DFT code, with the learned potential PET-MAD choosing the steps, 2 runs (124 atoms): 316 to 2,265 s each on 16 vCPUs (Intel Xeon).", "rev-vdW-DF2 relaxation of a slab in our DFT code (115 atoms): 109 s on 16 vCPUs (Intel Xeon).", "rev-vdW-DF2 single point on a slab in our DFT code, with a search for lower electronic states, 3 runs (115 to 124 atoms): 61 to 1,123 s each on 16 vCPUs (Intel Xeon).", "r²SCAN+rVV10 single point on a slab in our DFT code, with a search for lower electronic states, 2 runs (115 to 124 atoms): 171 to 243 s each on 16 vCPUs (AMD EPYC).", "optB88-vdW single point on a slab in our DFT code, with a search for lower electronic states, 2 runs (115 to 124 atoms): 225 to 266 s each on 16 vCPUs (Intel Xeon).", "RPBE single point on a slab in our DFT code, with a search for lower electronic states, 2 runs (115 to 124 atoms): 43 to 101 s each on 16 vCPUs (AMD EPYC, Intel Xeon).", "searches for saddles and their ends with a learned potential, and not DFT (124 atoms): 33 s on one shared H100.", "rev-vdW-DF2 force constants of an adsorbate by finite differences in our DFT code, 2 runs (124 atoms): 999 to 1,053 s each on 16 vCPUs (AMD EPYC, Intel Xeon)."]}